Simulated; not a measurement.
{"material": "amorphous Ti₀.₆Sr₀.₄O₁.₆ on Si", "family": "amorphous insulators on silicon, germanium and other cubic channels", "design": {"channel": "Si", "host": "Ti", "guest": "Sr", "share": 0.4, "nitrogen": 0}, "what": "one periodic stack of amorphous Ti₀.₆Sr₀.₄O₁.₆ and Si(001), with two interfaces", "formula": "Sr18Ti27O88Si88", "method": "A stack is periodic, with two abrupt interfaces on Si(001), and has no native oxide, interlayer, hydrogen or fixed charge. The insulator has just enough extra anions to take the electrons of the faces' cut bonds. The insulator was melted and quenched between the faces by the learned potential PET-MAD, with every mass set to 25 u, under restraints that keep the channel whole, its back bonds free of anions, the anions apart and the film unpolarised. Then r²SCAN relaxed it for up to about eight steps at one k-point, with the channel's inner planes held, and lined up the two sides by the potentials at their atoms. The insulator's edges are medians over 6 cells of the glass alone, which PET-MAD quenched and r²SCAN relaxed. They are from PBE0 with 1/ε∞ of exact exchange, in one snapshot of PET-MAD's zero-point and 300 K vibrations. The channel's edges are HSE06's at r²SCAN's lattice, with the valence edge raised as spin–orbit coupling raises r²SCAN's. The code is our DFT code, but for the channel's lattice and spin–orbit shift and the glass's ε∞, which are VASP's.", "check_against_measurements": {"summary": "This method failed its check, against internal photoemission from one group on 12 channels and photoemission from seven groups on silicon. Between channels, a change in the insulator's conduction edge over the channel's valence edge was 0.68 eV off (root mean square), where 0.5 was allowed and predicting no change gives 0.70. A change of insulator was 0.69 eV off for electrons, against 0.64, and 0.87 for holes, against 0.92. Without silica, both were about twice as far off as predicting no change. Against internal photoemission, the conduction edges of insulators other than silica lay 0.5 eV too low on silicon, on average, and 0.5 eV too high on germanium. Barriers for holes were 0.7 eV too high on average, and Al₂O₃'s and HfO₂'s on silicon 0.9 to 2.3 eV too high. Nine of the alloy channels weren't compared, SiGe among them. The channel's gap, which the barrier for electrons subtracts, is unchecked, as are the density, the permittivity and the bonds.", "properties": {}}, "caveats": ["The potential feels no long-range field, and it sets where the ions near the interface end up, and so the interface's dipole. Melting eight pairs again in r²SCAN moved their mean barriers by up to 0.7 eV, and the standard errors leave that out.", "A stack has a gap if r²SCAN gives it over 0.3 eV at its one k-point. The others are averaged in, and the mean is unsound if they are the majority.", "By our own rule, a cell is partly crystallised if its cations' strongest Bragg peak is over half a perfect crystal's. Glassy ones have 0.15 to 0.4 of it, and some lie between.", "The hybrid's gaps of these glasses can miss those of real films by about 2 eV either way. Silica's is 9.9 eV against a measured 8.9 (Afanas'ev and Stesmans, 2000)."], "against_photoemission": "This very pair wasn't compared. In the check's TiO₂ on Si, the barrier for holes is 1.13 eV above one group's measured value. This design may miss by another amount.", "this_stack": {"electron_barrier_ev": 1.078, "hole_barrier_ev": 3.422, "r2scan_gap_at_one_k_point_ev": 0.745}, "mean_of_all_stacks": {"electron_barrier_ev": 0.91, "hole_barrier_ev": 3.591, "percent_with_a_gap": 90.0}, "partly_crystallised": false, "strongest_bragg_peak_of_the_cations": 0.227, "mean_atom_of_the_channel_faces": {"bonds_to_insulator_anions": 2.0, "bonds_to_insulator_cations": 0.0, "bonds_along_the_face": 0.0, "share_with_under_four_bonds": 0.0}, "largest_force_left_ev_angstrom": 0.425, "quench_ps": 13.8, "structure_from_learned_potential": {"lattice_angstrom": [[10.88, 0.0, 0.0], [0.0, 10.88, 0.0], [0.0, 0.0, 32.62]], "sites_fractional": [["Si", 0.0217, 0.0256, 0.4225], ["Si", 0.2308, 0.2291, 0.4113], ["Si", 0.0121, 0.5048, 0.4166], ["Si", 0.2121, 0.7248, 0.4227], ["Si", 0.5121, 0.9932, 0.4154], ["Si", 0.7187, 0.2139, 0.4207], ["Si", 0.5104, 0.529, 0.4167], ["Si", 0.7427, 0.715, 0.4149], ["Si", 0.1225, 0.3724, 0.3729], ["Si", 0.3708, 0.1087, 0.3751], ["Si", 0.1184, 0.8743, 0.3795], ["Si", 0.3658, 0.6331, 0.3771], ["Si", 0.6164, 0.3697, 0.3802], ["Si", 0.8739, 0.1234, 0.3781], ["Si", 0.6325, 0.8652, 0.374], ["Si", 0.8763, 0.6103, 0.3725], ["Si", 0.994, 0.248, 0.3336], ["Si", 0.2436, 0.9904, 0.3338], ["Si", 0.9969, 0.7502, 0.3346], ["Si", 0.251, 0.5005, 0.3338], ["Si", 0.4951, 0.2457, 0.3354], ["Si", 0.753, 0.9984, 0.3339], ["Si", 0.4967, 0.7489, 0.3337], ["Si", 0.7431, 0.4894, 0.3341], ["Si", 0.125, 0.125, 0.2918], ["Si", 0.375, 0.375, 0.2918], ["Si", 0.125, 0.625, 0.2918], ["Si", 0.375, 0.875, 0.2918], ["Si", 0.625, 0.125, 0.2918], ["Si", 0.875, 0.375, 0.2918], ["Si", 0.625, 0.625, 0.2918], ["Si", 0.875, 0.875, 0.2918], ["Si", 0.0, 0.0, 0.2501], ["Si", 0.25, 0.25, 0.2501], ["Si", 0.0, 0.5, 0.2501], ["Si", 0.25, 0.75, 0.2501], ["Si", 0.5, 0.0, 0.2501], ["Si", 0.75, 0.25, 0.2501], ["Si", 0.5, 0.5, 0.2501], ["Si", 0.75, 0.75, 0.2501], ["Si", 0.125, 0.375, 0.2085], ["Si", 0.375, 0.125, 0.2085], ["Si", 0.125, 0.875, 0.2085], ["Si", 0.375, 0.625, 0.2085], ["Si", 0.625, 0.375, 0.2085], ["Si", 0.875, 0.125, 0.2085], ["Si", 0.625, 0.875, 0.2085], ["Si", 0.875, 0.625, 0.2085], ["Si", 0.0, 0.25, 0.1668], ["Si", 0.25, 0.0, 0.1668], ["Si", 0.0, 0.75, 0.1668], ["Si", 0.25, 0.5, 0.1668], ["Si", 0.5, 0.25, 0.1668], ["Si", 0.75, 0.0, 0.1668], ["Si", 0.5, 0.75, 0.1668], ["Si", 0.75, 0.5, 0.1668], ["Si", 0.125, 0.125, 0.1251], ["Si", 0.375, 0.375, 0.1251], ["Si", 0.125, 0.625, 0.1251], ["Si", 0.375, 0.875, 0.1251], ["Si", 0.625, 0.125, 0.1251], ["Si", 0.875, 0.375, 0.1251], ["Si", 0.625, 0.625, 0.1251], ["Si", 0.875, 0.875, 0.1251], ["Si", 0.0074, 0.9922, 0.0825], ["Si", 0.252, 0.2497, 0.0822], ["Si", 0.0018, 0.5003, 0.0813], ["Si", 0.2495, 0.7499, 0.0815], ["Si", 0.4991, 0.0027, 0.0805], ["Si", 0.7517, 0.2484, 0.0828], ["Si", 0.5033, 0.4958, 0.0848], ["Si", 0.7486, 0.7542, 0.0839], ["Si", 0.1322, 0.3764, 0.0388], ["Si", 0.3751, 0.1295, 0.0371], ["Si", 0.128, 0.8685, 0.0353], ["Si", 0.3835, 0.6232, 0.044], ["Si", 0.6256, 0.3733, 0.0413], ["Si", 0.8814, 0.1215, 0.0435], ["Si", 0.6311, 0.8798, 0.0395], ["Si", 0.8762, 0.6348, 0.0423], ["Si", 0.0234, 0.2245, 0.0017], ["Si", 0.2328, 0.0197, 0.9943], ["Si", 0.974, 0.7653, 0.9927], ["Si", 0.2818, 0.4863, 0.9992], ["Si", 0.4871, 0.2739, 0.9953], ["Si", 0.7782, 0.987, 0.9984], ["Si", 0.5216, 0.7324, 0.0015], ["Si", 0.7321, 0.525, 0.0042], ["O", 0.1172, 0.1163, 0.9846], ["O", 0.961, 0.2659, 0.9589], ["O", 0.4835, 0.2351, 0.6574], ["O", 0.4098, 0.5455, 0.7703], ["O", 0.1818, 0.6476, 0.5601], ["O", 0.1216, 0.1415, 0.4334], ["O", 0.8788, 0.8826, 0.9824], ["Sr", 0.7334, 0.9537, 0.4746], ["Ti", 0.3834, 0.1452, 0.7727], ["O", 0.1167, 0.8727, 0.7407], ["Ti", 0.4234, 0.3106, 0.8659], ["O", 0.7592, 0.34, 0.8131], ["Sr", 0.2374, 0.964, 0.685], ["O", 0.3118, 0.3511, 0.5972], ["O", 0.1069, 0.3731, 0.5515], ["O", 0.8108, 0.7456, 0.4578], ["Sr", 0.9721, 0.4776, 0.8252], ["O", 0.6656, 0.2738, 0.7253], ["O", 0.2821, 0.9859, 0.9494], ["Ti", 0.5222, 0.3165, 0.7066], ["Ti", 0.1844, 0.2229, 0.8313], ["Sr", 0.2049, 0.8141, 0.8172], ["Ti", 0.4854, 0.4431, 0.5749], ["Ti", 0.1961, 0.482, 0.5794], ["O", 0.3965, 0.0178, 0.734], ["O", 0.1585, 0.3694, 0.8013], ["O", 0.8073, 0.3275, 0.5392], ["Ti", 0.4905, 0.6385, 0.7293], ["O", 0.2401, 0.772, 0.4682], ["O", 0.608, 0.7407, 0.8844], ["O", 0.445, 0.5115, 0.4611], ["O", 0.0081, 0.935, 0.6518], ["O", 0.4299, 0.777, 0.7592], ["O", 0.3082, 0.3113, 0.4434], ["Sr", 0.4703, 0.5822, 0.9244], ["Ti", 0.6803, 0.9322, 0.5715], ["Sr", 0.5743, 0.6119, 0.8201], ["Ti", 0.6296, 0.1096, 0.9147], ["Sr", 0.7591, 0.9305, 0.6679], ["O", 0.5046, 0.0053, 0.91], ["O", 0.6581, 0.9246, 0.7342], ["O", 0.3827, 0.273, 0.7344], ["O", 0.5938, 0.0167, 0.6151], ["O", 0.3738, 0.4772, 0.5355], ["O", 0.1391, 0.6176, 0.7806], ["Ti", 0.9652, 0.1735, 0.6814], ["Ti", 0.2162, 0.7809, 0.5928], ["O", 0.2126, 0.4907, 0.7172], ["Sr", 0.9277, 0.3603, 0.6055], ["O", 0.8014, 0.4707, 0.9639], ["O", 0.239, 0.5548, 0.9571], ["O", 0.7085, 0.9966, 0.8752], ["O", 0.0306, 0.4307, 0.9011], ["Ti", 0.8821, 0.3822, 0.9247], ["Ti", 0.2341, 0.2145, 0.5683], ["Sr", 0.4362, 0.7455, 0.5029], ["O", 0.9325, 0.3334, 0.6855], ["O", 0.9656, 0.9842, 0.4661], ["O", 0.308, 0.4347, 0.8851], ["O", 0.1039, 0.8898, 0.5726], ["Ti", 0.9595, 0.9162, 0.7417], ["O", 0.8955, 0.1383, 0.6306], ["O", 0.2961, 0.2362, 0.5185], ["O", 0.8563, 0.6368, 0.5504], ["Ti", 0.3082, 0.0021, 0.8929], ["O", 0.8741, 0.7799, 0.7242], ["Ti", 0.5705, 0.8921, 0.8668], ["O", 0.794, 0.2537, 0.9008], ["O", 0.6376, 0.8342, 0.5318], ["O", 0.9907, 0.6999, 0.9495], ["Ti", 0.5189, 0.9221, 0.7622], ["O", 0.8438, 0.9263, 0.5841], ["Sr", 0.0276, 0.7709, 0.5091], ["O", 0.395, 0.8905, 0.8553], ["Ti", 0.4852, 0.7163, 0.625], ["Ti", 0.9904, 0.0015, 0.6035], ["Sr", 0.2461, 0.3373, 0.6703], ["O", 0.391, 0.3887, 0.9826], ["O", 0.4656, 0.7318, 0.6787], ["O", 0.5478, 0.3107, 0.4948], ["O", 0.1611, 0.963, 0.8756], ["O", 0.2096, 0.7652, 0.6461], ["O", 0.5329, 0.4816, 0.6986], ["Ti", 0.3919, 0.3609, 0.4897], ["Ti", 0.4976, 0.1548, 0.6099], ["O", 0.9513, 0.4432, 0.4566], ["Ti", 0.2411, 0.4942, 0.7703], ["O", 0.5757, 0.2187, 0.8704], ["O", 0.8952, 0.0642, 0.7208], ["O", 0.4501, 0.7665, 0.9614], ["O", 0.8779, 0.9119, 0.7903], ["Sr", 0.8327, 0.6993, 0.8971], ["O", 0.5479, 0.2246, 0.9536], ["O", 0.6205, 0.5322, 0.5555], ["O", 0.615, 0.1039, 0.4259], ["O", 0.1411, 0.6378, 0.8688], ["O", 0.3878, 0.2905, 0.8146], ["O", 0.3448, 0.1062, 0.5955], ["O", 0.63, 0.6183, 0.43], ["O", 0.6257, 0.6214, 0.9857], ["O", 0.6485, 0.6533, 0.7469], ["Sr", 0.997, 0.2516, 0.4964], ["O", 0.4549, 0.5535, 0.6157], ["O", 0.0363, 0.1995, 0.8482], ["O", 0.7877, 0.5292, 0.6286], ["O", 0.3901, 0.7955, 0.5856], ["O", 0.741, 0.0548, 0.9562], ["O", 0.1279, 0.1572, 0.6779], ["O", 0.5636, 0.2796, 0.5754], ["Sr", 0.0933, 0.6648, 0.7004], ["O", 0.6231, 0.8435, 0.8085], ["Ti", 0.1718, 0.5229, 0.9042], ["Sr", 0.7428, 0.1279, 0.7826], ["Sr", 0.766, 0.5252, 0.4919], ["Ti", 0.7624, 0.7829, 0.7771], ["O", 0.4938, 0.9175, 0.4568], ["O", 0.7677, 0.2245, 0.4683], ["Sr", 0.9678, 0.0835, 0.9059], ["Ti", 0.6791, 0.2397, 0.5245], ["O", 0.5218, 0.0711, 0.7949], ["O", 0.6865, 0.0771, 0.5373], ["O", 0.1169, 0.4851, 0.6261], ["O", 0.8007, 0.4818, 0.8819], ["O", 0.3028, 0.1755, 0.8779], ["O", 0.1057, 0.6174, 0.4305], ["O", 0.084, 0.1375, 0.5741], ["Sr", 0.7619, 0.4775, 0.7026], ["Ti", 0.7387, 0.6216, 0.5871], ["O", 0.2319, 0.1049, 0.7937], ["Ti", 0.6976, 0.351, 0.8624], ["O", 0.6503, 0.7616, 0.6126], ["O", 0.8109, 0.6691, 0.8117], ["O", 0.5486, 0.445, 0.8669]]}, "structure_after_r2scan": {"lattice_angstrom": [[10.88, 0.0, 0.0], [0.0, 10.88, 0.0], [0.0, 0.0, 32.62]], "sites_fractional": [["Si", 0.0194, 0.0303, 0.4224], ["Si", 0.2289, 0.2312, 0.4115], ["Si", 0.0133, 0.5108, 0.4171], ["Si", 0.2138, 0.7302, 0.4216], ["Si", 0.514, 0.997, 0.4161], ["Si", 0.7172, 0.2196, 0.4204], ["Si", 0.5103, 0.5346, 0.416], ["Si", 0.7411, 0.7207, 0.4147], ["Si", 0.1224, 0.3759, 0.3734], ["Si", 0.3704, 0.1109, 0.3762], ["Si", 0.1174, 0.8783, 0.3795], ["Si", 0.3661, 0.6365, 0.3763], ["Si", 0.6152, 0.3734, 0.3803], ["Si", 0.8727, 0.1281, 0.3784], ["Si", 0.6315, 0.8698, 0.3741], ["Si", 0.8752, 0.6139, 0.3731], ["Si", 0.9956, 0.25, 0.3336], ["Si", 0.2449, 0.9925, 0.3339], ["Si", 0.9976, 0.7513, 0.3345], ["Si", 0.2515, 0.5015, 0.3336], ["Si", 0.4952, 0.2462, 0.3355], ["Si", 0.7539, 0.0003, 0.3338], ["Si", 0.4983, 0.7508, 0.3333], ["Si", 0.744, 0.4912, 0.3341], ["Si", 0.125, 0.125, 0.2918], ["Si", 0.375, 0.375, 0.2918], ["Si", 0.125, 0.625, 0.2918], ["Si", 0.375, 0.875, 0.2918], ["Si", 0.625, 0.125, 0.2918], ["Si", 0.875, 0.375, 0.2918], ["Si", 0.625, 0.625, 0.2918], ["Si", 0.875, 0.875, 0.2918], ["Si", 0.0, 0.0, 0.2501], ["Si", 0.25, 0.25, 0.2501], ["Si", 0.0, 0.5, 0.2501], ["Si", 0.25, 0.75, 0.2501], ["Si", 0.5, 0.0, 0.2501], ["Si", 0.75, 0.25, 0.2501], ["Si", 0.5, 0.5, 0.2501], ["Si", 0.75, 0.75, 0.2501], ["Si", 0.125, 0.375, 0.2085], ["Si", 0.375, 0.125, 0.2085], ["Si", 0.125, 0.875, 0.2085], ["Si", 0.375, 0.625, 0.2085], ["Si", 0.625, 0.375, 0.2085], ["Si", 0.875, 0.125, 0.2085], ["Si", 0.625, 0.875, 0.2085], ["Si", 0.875, 0.625, 0.2085], ["Si", 0.0, 0.25, 0.1668], ["Si", 0.25, 0.0, 0.1668], ["Si", 0.0, 0.75, 0.1668], ["Si", 0.25, 0.5, 0.1668], ["Si", 0.5, 0.25, 0.1668], ["Si", 0.75, 0.0, 0.1668], ["Si", 0.5, 0.75, 0.1668], ["Si", 0.75, 0.5, 0.1668], ["Si", 0.125, 0.125, 0.1251], ["Si", 0.375, 0.375, 0.1251], ["Si", 0.125, 0.625, 0.1251], ["Si", 0.375, 0.875, 0.1251], ["Si", 0.625, 0.125, 0.1251], ["Si", 0.875, 0.375, 0.1251], ["Si", 0.625, 0.625, 0.1251], ["Si", 0.875, 0.875, 0.1251], ["Si", 0.0055, 0.9952, 0.0823], ["Si", 0.2524, 0.2487, 0.0827], ["Si", 0.0032, 0.4988, 0.0824], ["Si", 0.2516, 0.7489, 0.0815], ["Si", 0.4993, 0.0018, 0.0814], ["Si", 0.7527, 0.248, 0.0826], ["Si", 0.5034, 0.4957, 0.0849], ["Si", 0.7499, 0.7539, 0.0845], ["Si", 0.1342, 0.3778, 0.0396], ["Si", 0.3748, 0.127, 0.0381], ["Si", 0.1295, 0.872, 0.0366], ["Si", 0.3861, 0.6225, 0.0431], ["Si", 0.6263, 0.3732, 0.0416], ["Si", 0.8821, 0.1251, 0.0412], ["Si", 0.6326, 0.8815, 0.0406], ["Si", 0.8795, 0.6332, 0.044], ["Si", 0.0267, 0.2318, 0.0007], ["Si", 0.2306, 0.0226, 0.9954], ["Si", 0.9813, 0.7632, 0.9961], ["Si", 0.2877, 0.4799, 0.0], ["Si", 0.4886, 0.269, 0.9977], ["Si", 0.7804, 0.9835, 0.9983], ["Si", 0.5282, 0.733, 0.0026], ["Si", 0.7345, 0.5265, 0.0061], ["O", 0.116, 0.1194, 0.9836], ["O", 0.9755, 0.2847, 0.9566], ["O", 0.4739, 0.2588, 0.6596], ["O", 0.3999, 0.5759, 0.7802], ["O", 0.1755, 0.6704, 0.5613], ["O", 0.1192, 0.1456, 0.4344], ["O", 0.8742, 0.8704, 0.9837], ["Sr", 0.7322, 0.957, 0.4757], ["Ti", 0.3669, 0.1662, 0.7756], ["O", 0.1001, 0.9012, 0.7404], ["Ti", 0.419, 0.3128, 0.87], ["O", 0.7391, 0.3622, 0.8161], ["Sr", 0.2203, 0.0005, 0.6838], ["O", 0.2995, 0.3784, 0.5991], ["O", 0.0951, 0.3966, 0.5544], ["O", 0.8089, 0.7521, 0.4581], ["Sr", 0.9481, 0.4925, 0.8223], ["O", 0.6534, 0.3005, 0.729], ["O", 0.2811, 0.9836, 0.951], ["Ti", 0.5083, 0.3358, 0.7098], ["Ti", 0.1845, 0.2572, 0.8373], ["Sr", 0.2086, 0.8289, 0.8168], ["Ti", 0.4819, 0.4689, 0.5733], ["Ti", 0.1861, 0.506, 0.5817], ["O", 0.3779, 0.0429, 0.735], ["O", 0.1506, 0.3932, 0.8022], ["O", 0.7983, 0.3426, 0.5394], ["Ti", 0.4587, 0.66, 0.7316], ["O", 0.2422, 0.7789, 0.4674], ["O", 0.6065, 0.7493, 0.8813], ["O", 0.4391, 0.5203, 0.46], ["O", 0.002, 0.9778, 0.6522], ["O", 0.398, 0.8038, 0.7576], ["O", 0.3035, 0.3125, 0.4452], ["Sr", 0.4359, 0.6258, 0.9157], ["Ti", 0.6661, 0.9539, 0.5726], ["Sr", 0.5967, 0.6052, 0.8195], ["Ti", 0.6263, 0.1065, 0.9159], ["Sr", 0.7444, 0.9638, 0.667], ["O", 0.5048, 0.0012, 0.911], ["O", 0.6377, 0.9508, 0.7325], ["O", 0.3684, 0.2955, 0.7376], ["O", 0.5784, 0.0451, 0.6151], ["O", 0.3681, 0.4959, 0.5344], ["O", 0.1215, 0.6386, 0.7852], ["Ti", 0.9524, 0.2105, 0.6809], ["Ti", 0.2006, 0.807, 0.5937], ["O", 0.23, 0.5389, 0.7207], ["Sr", 0.9105, 0.399, 0.6049], ["O", 0.8074, 0.48, 0.9647], ["O", 0.2446, 0.546, 0.9573], ["O", 0.7014, 0.0087, 0.8716], ["O", 0.0105, 0.4769, 0.8956], ["Ti", 0.8847, 0.3953, 0.9238], ["Ti", 0.2212, 0.2411, 0.5704], ["Sr", 0.4362, 0.7495, 0.5015], ["O", 0.9119, 0.3694, 0.6856], ["O", 0.9647, 0.987, 0.4664], ["O", 0.2724, 0.4046, 0.8848], ["O", 0.0859, 0.9119, 0.5728], ["Ti", 0.9436, 0.9474, 0.7403], ["O", 0.8887, 0.1767, 0.6294], ["O", 0.2866, 0.2583, 0.5215], ["O", 0.8514, 0.6553, 0.5513], ["Ti", 0.3045, 0.003, 0.8943], ["O", 0.8571, 0.8156, 0.7189], ["Ti", 0.568, 0.9006, 0.8633], ["O", 0.7951, 0.2679, 0.9015], ["O", 0.6386, 0.8406, 0.5353], ["O", 0.0031, 0.6974, 0.953], ["Ti", 0.499, 0.9424, 0.7613], ["O", 0.8259, 0.9552, 0.5891], ["Sr", 0.0319, 0.7849, 0.5047], ["O", 0.3905, 0.8967, 0.8558], ["Ti", 0.4714, 0.742, 0.6262], ["Ti", 0.9783, 0.0326, 0.6027], ["Sr", 0.2425, 0.3777, 0.6732], ["O", 0.3902, 0.3784, 0.9835], ["O", 0.4413, 0.7486, 0.6792], ["O", 0.5415, 0.3239, 0.4946], ["O", 0.1554, 0.9677, 0.8769], ["O", 0.1866, 0.7948, 0.6468], ["O", 0.5068, 0.4996, 0.702], ["Ti", 0.3856, 0.3757, 0.4891], ["Ti", 0.4835, 0.1829, 0.611], ["O", 0.9546, 0.4527, 0.4584], ["Ti", 0.2343, 0.5236, 0.7754], ["O", 0.5722, 0.2251, 0.8742], ["O", 0.8821, 0.098, 0.7203], ["O", 0.4616, 0.7785, 0.9626], ["O", 0.8567, 0.9349, 0.7876], ["Sr", 0.799, 0.6974, 0.9213], ["O", 0.5521, 0.2139, 0.9571], ["O", 0.6119, 0.5606, 0.5522], ["O", 0.6159, 0.1082, 0.4279], ["O", 0.2138, 0.6508, 0.8756], ["O", 0.386, 0.303, 0.8177], ["O", 0.3278, 0.1337, 0.5998], ["O", 0.6286, 0.6239, 0.4309], ["O", 0.6376, 0.63, 0.9853], ["O", 0.6197, 0.6806, 0.7433], ["Sr", 0.9971, 0.2632, 0.4973], ["O", 0.4477, 0.5786, 0.6141], ["O", 0.0399, 0.2314, 0.8566], ["O", 0.7614, 0.5602, 0.6266], ["O", 0.3747, 0.8247, 0.5887], ["O", 0.7491, 0.0447, 0.9539], ["O", 0.1162, 0.2011, 0.6791], ["O", 0.5512, 0.3036, 0.576], ["Sr", 0.0852, 0.6939, 0.7035], ["O", 0.6094, 0.8527, 0.8053], ["Ti", 0.1701, 0.5283, 0.9056], ["Sr", 0.7227, 0.1486, 0.7837], ["Sr", 0.7694, 0.5381, 0.4918], ["Ti", 0.7461, 0.804, 0.7705], ["O", 0.4982, 0.9214, 0.458], ["O", 0.7649, 0.2372, 0.4685], ["Sr", 0.9704, 0.0882, 0.9075], ["Ti", 0.6744, 0.2529, 0.5219], ["O", 0.5053, 0.0825, 0.7965], ["O", 0.6745, 0.0901, 0.5362], ["O", 0.1068, 0.5142, 0.6285], ["O", 0.7801, 0.5, 0.8837], ["O", 0.308, 0.1707, 0.8796], ["O", 0.1079, 0.6229, 0.431], ["O", 0.072, 0.1592, 0.5721], ["Sr", 0.7382, 0.512, 0.7008], ["Ti", 0.7239, 0.6559, 0.5844], ["O", 0.2179, 0.1344, 0.7981], ["Ti", 0.6862, 0.3634, 0.8672], ["O", 0.635, 0.7916, 0.6151], ["O", 0.8059, 0.6737, 0.7957], ["O", 0.5309, 0.4532, 0.8729]]}, "definitions": "The barrier for holes is the channel's valence edge less the insulator's, and that for electrons is the insulator's conduction edge less the channel's. By our own rule, the glass's valence edge passes over one filled level for every 20 anions, which in oxides usually puts it 0.2 to 0.7 eV under the highest, and with nitrogen can put it further. Its conduction edge passes over up to as many empty levels that are spread over fewer than ten atoms.", "run_times": ["r²SCAN and HSE06 on the channel's crystal in our DFT code (8 atoms): 26 s on 16 vCPUs (Intel Xeon).", "melt, quench and vibrations of the glass with PET-MAD, 6 runs (104 atoms): 2,027 to 2,237 s each on 4 vCPUs (AMD EPYC).", "r²SCAN relaxation of the glass in our DFT code, 6 runs (104 atoms): 113 to 345 s each on 16 vCPUs (AMD EPYC).", "levels of the glass in our DFT code, once with HSE06 and twice with dielectric-dependent PBE0, 6 runs (104 atoms): 245 to 674 s each on 16 vCPUs (AMD EPYC, Intel Xeon).", "melt and quench of the insulator on the channel with PET-MAD, 10 runs (221 atoms): 773 to 1,249 s each on 16 vCPUs (AMD EPYC, Intel Xeon).", "r²SCAN relaxation of the stack in our DFT code, 10 runs (221 atoms): 210 to 404 s each on 16 vCPUs (AMD EPYC, Intel Xeon)."]}